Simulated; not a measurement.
{"formula": "CaCo6Ge6", "space_group": "Immm", "property": "Bader charges", "method": {"name": "r²SCAN, with Bader's analysis of the density", "program": "our DFT code", "known_error": "In our tests on over 100 crystals, our DFT code's and VASP's mean charges of an element differed by 0.01 e in the median, and by about 0.3 e at most, in perchlorates, where our DFT code's match a calculation with all the electrons."}, "notes": ["Sites are numbered by element in the order of the structure's list, and are given only where an element's atoms differ by 0.05 e or more.", "A Bader charge is not an oxidation state: in a salt it's usually smaller, and in an alloy it also counts how the atoms share the space.", "Our own script averages the atoms' charges, and gives any maximum of the density on a bond between two like atoms of a non-metal or metalloid to those atoms.", "Electrons between the atoms, as in an electride, count as an atom's unless the density has a maximum there.", "The remaining notes are on the crystal's structure and ground state.", "r²SCAN puts the magnetic metals Cr, Fe and Co too low in energy beside many of their compounds, so one that has been made can seem unstable, most of all where that element is among its competing phases.", "r²SCAN can give a metal moments that are too large, or that the real one lacks, and can choose the wrong order."], "structure": {"cell": {"a": 5.024, "b": 7.869, "c": 8.865}, "sites": [["Ca", "2a", 0, 0, 0], ["Co", "4h", 0, 0.2444, 0.5], ["Co", "8k", 0.25, 0.25, 0.25], ["Ge", "4g", 0, 0.345, 0], ["Ge", "4i", 0, 0, 0.3354], ["Ge", "4j", 0.5, 0, 0.1673]], "relaxed_in": "r²SCAN", "starting_structure": "a calculated one from the Alexandria database"}, "values": {"mean_charges_e": {"Ca": 1.29, "Co": -0.09, "Ge": -0.13}, "charges_of_unlike_sites_e": {"Ge1": -0.16, "Ge2": -0.01, "Ge3": -0.21}, "mean_basin_volumes_Å3": {"Ca": 11.4, "Co": 11.8, "Ge": 15.5}}, "ground_state": {"method": "r²SCAN", "program": "our DFT code", "energy_above_hull_meV_per_atom": 67, "magnetic_order": "antiferromagnetic"}, "run_times": {"this_property": ["Our DFT code, r²SCAN single point with Bader charges (26 atoms, 288 k-points, spin-polarised): 2.7 min on 16 vCPUs (AMD EPYC)."]}}